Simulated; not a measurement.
{"formula": "BiMgF5", "space_group": "C2/c", "property": "large polarons", "method": {"name": "r²SCAN, by Fröhlich's model and Feynman's solution of it, from the band masses, the Born charges and the vibrations at Γ", "program": "dft", "known_error": "In our tests on six simple semiconductors and halides, the electrons' coupling lay within 20% of the value that follows from measurements in five (listed by Devreese, arXiv:cond-mat/0004497) and was half of it in CuCl (whose measured phonon we took from memory), and holes, edges of d or f bands and compounds of Pb, Bi or Po weren't tested."}, "notes": ["Spin–orbit coupling is left out. Where an edge is made of the levels of Bi, other than s levels, it can change that carrier's mass severalfold, and the other values change with the mass.", "Masses are in electron masses, at the polar phonons' energy from each band edge, and α is the Fröhlich coupling. The model leaves out short-range forces, which can trap a carrier whatever its α.", "Here k is in the reciprocal vectors of the cell that is given.", "The remaining notes are on the crystal's structure and ground state.", "Without spin–orbit coupling, the gap in r²SCAN of a compound of Pb, Bi or Po can be far wider than the real one, as it is in PbTe and Bi₂Te₃.", "With spin–orbit coupling a gap in r²SCAN is usually too narrow, so it needn't be nearer the real one than the gap without."], "caution": "Some of these results are doubtful; see the notes after them.", "structure": {"cell": {"a": 9.099, "b": 6.634, "c": 7.668, "beta": 114.81}, "sites": [["Bi", "4e", 0, 0.4455, 0.25], ["Mg", "4a", 0, 0, 0], ["F", "4e", 0, 0.0831, 0.25], ["F", "8f", 0.002, 0.3018, 0.9577], ["F", "8f", 0.2353, 0.006, 0.6182]], "relaxed_in": "r²SCAN", "starting_structure": "a calculated one from the Alexandria database"}, "values": {"electron_frohlich_coupling": 6.96, "electron_polaron_binding_meV": null, "electron_polaron_mass_m_e": null, "hole_frohlich_coupling": 11.4, "hole_polaron_binding_meV": null, "hole_polaron_mass_m_e": null, "mean_longitudinal_polar_phonon_meV": 49}, "ground_state": {"method": "r²SCAN", "program": "dft", "energy_above_hull_meV_per_atom": 61, "magnetic_order": "none"}, "notes_on_the_results": {"notes": ["ε∞ is 2.41 and ε₀ is 11.7, and 1/ε∞ − 1/ε₀, as a mean over directions, is 0.320. The longitudinal polar modes that screen most lie between 20 and 74 meV. One mean stands for them only roughly.", "Electrons, at the zone-boundary point k = (0.5, 0.5, 0): the conductivity mass is 1.4, and α uses ⟨√m⟩² = 1.6. Summed over the polar modes, α is 6.96, and with a mean phonon of 48 meV the length √(ħ/2mω) is 7.1 Å. The polaron is bound by 390 meV, and its mass is 40. With the band's anisotropy, the coupling is taken to add to the polaron's mass as α = 7.83 would in a round band. By direction and band, the masses run from about 0.79 to 2.8 or more, so one mass stands for them only roughly. The polaron's binding and mass count as no value, since so strongly coupled a carrier may well trap itself and hop, which a large polaron's model doesn't describe.", "Holes, at Γ: the conductivity mass is 3.5, and α uses ⟨√m⟩² = 4.4. Summed over the polar modes, α is 11.36, and with a mean phonon of 49 meV the length √(ħ/2mω) is 4.2 Å. The polaron is bound by 813 meV, and its mass is 2600. With the band's anisotropy, the coupling is taken to add to the polaron's mass as α = 14.84 would in a round band. By direction and band, the masses run from about 1.9 to 30 or more, so one mass stands for them only roughly. The polaron's binding and mass count as no value, since so strongly coupled a carrier may well trap itself and hop, which a large polaron's model doesn't describe.", "The lowest vibration at Γ, at 24 cm⁻¹, is too near zero to tell whether the crystal would distort.", "The remaining notes are on the crystal's structure and ground state.", "Learned potentials relaxed some other structures of this formula and put them higher, and DFT didn't calculate them, so one may still be lower."]}, "run_times": {"this_property": ["r²SCAN DFPT Γ-point phonons, permittivity and Born charges with their ground state (14 atoms, 48 k-points, further k-points of its own for the field's response): 28 s on 16 vCPUs (AMD EPYC).", "r²SCAN single point with band energies, 2 runs (14 atoms, 48 k-points): 9 s (bands at 105 k-points) and 10 s (bands at 189 k-points) on 16 vCPUs (AMD EPYC).", "Together these used 13 vCPU-minutes."]}}